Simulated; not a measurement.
{"formula": "Hg3MnO2F6", "space_group": "P-3m1", "property": "effective masses", "method": {"name": "r²SCAN+U+rVV10 without spin–orbit coupling or phonons, as the bare bands' conductivity masses, averaged over each edge's carriers at 300 K", "program": "The DFT code and BoltzTraP2 26.3.1", "known_error": "We have no test on magnets, whose masses depend strongly on the functional and the U."}, "notes": ["A carrier's mass is the harmonic mean over directions.", "The distance to the next band is the least at one k-point, among the states within 0.1 eV of the edge.", "Spin–orbit coupling on its heavy atoms can change the masses markedly.", "The moments are held in their order, which a real crystal may have lost at 300 K. Another order, even of nearly the same energy, can halve or double a heavy mass.", "These masses can depend strongly on the U, and with the same U two codes differed by a quarter in one of our tests. Real carriers in such a crystal may hop as small polarons, which are left out.", "The remaining notes are on the crystal's structure and ground state.", "In our tests on five chlorides and bromides, the gap in r²SCAN with a U was up to 1.5 eV too narrow. We have tested no fluoride, whose gap may be several eV too narrow.", "r²SCAN+U+rVV10 can choose the wrong magnetic order, or give one to a crystal that really has none."], "caution": "The crystal's structure or ground state is in some doubt; see the notes after the results.", "structure": {"cell": {"a": 6.796, "c": 4.747}, "sites": [["Hg", "3e", 0.5, 0, 0], ["Mn", "1b", 0, 0, 0.5], ["O", "2d", "1/3", "2/3", 0.1258], ["F", "6i", 0.1272, 0.8728, 0.7157]], "relaxed_in": "r²SCAN+U+rVV10 (U = 1.7 eV on Mn)", "starting_structure": "a guess, made by putting other elements into another crystal's structure, and relaxing or resizing it with learned potentials"}, "values": {"electron_mass_mₑ": 0.94, "electron_masses_by_direction_mₑ": {"in the ab plane": 0.78, "along c": 1.6}, "electron_density_of_states_mass_mₑ": 0.86, "effective_density_of_conduction_states_at_300_K_per_cm3": 2e+19, "distance_to_the_next_conduction_band_of_its_spin_eV": 0.17, "hole_mass_mₑ": 2.4, "hole_masses_by_direction_mₑ": {"in the ab plane": 1.7, "along c": 18}, "hole_density_of_states_mass_mₑ": 2.9, "effective_density_of_valence_states_at_300_K_per_cm3": 1.2e+20, "distance_to_the_next_valence_band_of_its_spin_eV": 0.0}, "ground_state": {"method": "r²SCAN+U+rVV10", "program": "dft", "energy_above_hull_meV_per_atom": 22, "magnetic_order": "antiferromagnetic"}, "notes_on_the_results": {"notes": ["The magnetic cell is twice as large as the crystal's primitive cell. That folds the bands, so the next band can be the same one, brought from another wavevector.", "The remaining notes are on the crystal's structure and ground state.", "The crystal lies 22 meV per atom above another structure of this formula, one from our own calculations in space group R-3m."]}, "run_times": {"this_property": ["r²SCAN+U+rVV10 single point with band energies, 6 runs (24 atoms, 144 k-points, spin-polarised): from 21 s (bands at 24 k-points) to 2.2 min (bands at 320 k-points) on 16 vCPUs, summing to 5.9 min.", "BoltzTraP2, band interpolation and Boltzmann transport (24 atoms, 20 bands, 224 irreducible k-points): 17 s on 4 vCPUs (AMD EPYC).", "Together these used 96 vCPU-minutes."]}}